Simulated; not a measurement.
{"film": "Cu", "face": "Cu(111)", "precursor": "Cu(P(CH3)3)(acac)", "co_reactants": ["O2", "H2"], "abbreviations": {"Hacac": "acetylacetone (enol), C5H8O2", "acac": "acetylacetonate, C5H7O2"}, "about": "A calculated cycle of thermal atomic layer deposition (ALD), in growth on one face of the film itself, so it says nothing of nucleation on another material. Its values are calculated, and use a measurement only where they say so. The precursor and the process may never have been tried, and volatility wasn't calculated. * marks an adsorbed species, (g) a gas and (s) a solid. Formulas show which atoms are joined, and no multiple bonds.", "caveat": "In rev-vdW-DF2's tests of this slab with Cl, CO and an adatom, a finer k-mesh than the energies' moved an energy of adsorption by up to 0.02 eV (1.4%), a wider cell (where the site was the same) by 0.03 eV (2.2%), and more held layers by 0.04 eV (3.0%), where the percentages are of those energies' mean size.", "series": ["Thermal ALD on Cu(111) with O2 and then H2, in which the metal's precursor changes", "Thermal ALD on Cu(111) from Cu(P(CH3)3)(acac), in which the co-reactant changes", "Thermal ALD from Cu(P(CH3)3)(acac) and O2 and then H2, in which the film or its face changes"], "conditions": "Cu(P(CH3)3)(acac) at 10 Pa for 2 s, then O2 at 100 Pa for 10 s, then H2 at 100 Pa for 10 s, each followed by 5 s in vacuum.", "method": {"slab": "The slab was cut from the crystal at rev-vdW-DF2's lattice (a = 3.608 Å), and is 6.2 Å thick, with its lowest 50% of atoms held.", "dft": "Plane-wave PAW DFT in our DFT code. Each adsorbed fragment and each step was calculated alone on a slab about 11 to 14 Å wide. Learned potentials proposed poses and paths, and rev-vdW-DF2 gave the structures and the adsorbates' harmonic vibrations. r²SCAN+rVV10, optB88-vdW and RPBE are single points on those. optB88-vdW is close kin to rev-vdW-DF2, so their agreement shows little. RPBE has no dispersion, and can leave a molecule unbound on those structures, which acts as a false barrier to its landing, so its kinetics means little for bulky precursors.", "network": "The steps were listed by rule: the loss of each ligand, the scissions of small fragments, chosen transfers of H and of ligands, and the ways to volatile products. A step outside that list may be faster. A metal complex or silane that any of our cycles doses is taken only in the pose in which it lands, even where a step makes it on the face. Some have a form that is lower by 0.2 to about 2 eV, so such a step can be far too slow. A larger ligand breaks down only by the one or two routes that a rough search with the learned potential PET-MAD found easiest, and takes H in one order. That choice matters: for one Ru precursor, adding other cycles' carbon fragments cut the growth 7 to 600 times, and the precursor's own deposition thousands of times.", "rates": "Harmonic transition-state theory, on the adsorbates' own modes less a saddle's lowest, with those under 50 cm⁻¹ raised to that, and ideal gases with their full entropy. There's no tunnelling, and equivalent paths count once. Diffusion and a molecule's landing in its adsorbed state are assumed to have no barrier. An atom joins or leaves a solid, with no barrier, as a bare adatom. On a flat face a lone one usually lies well above the solid, so the last ligand may leave more easily at a real step or island. A metal atom can also do so with one of the face's O, as at a kink, and in a further run with one halogen. Either can give etching, which may or may not be real. Where DFT's layers of a compound film's own elements, or of Al or Zn, gather into islands, atoms also pass straight between those and the solids, which can speed etching as well as growth, though a step's values are a lone adatom's. Other atoms first have to leave theirs.", "simulation": "Our own mean-field rate equations, with 15 sites a nm² and nothing fitted to measurements, ran from the clean face for up to 100 cycles. Residues can go on building up for thousands, so even a growth that isn't marked as still changing may later fall, or stop. By-products never return, one with a metal, Si or B but no C or H leaves no faster than its vapour pressure in that functional allows (where it isn't also a reactant, and the calculated solids and 100 Pa of O2 can make it up; RPBE's is often many powers of ten above the others', and can give false etching), and the face keeps its structure. In a cycle, residues stay on top and block the face, and a solid that their chemical potentials favour is only noted. The precursor was also run by itself, on the steps that all its cycles on this face share, and once more with its metal's carbides, nitrides, oxides and phosphides free to grow and one atomic layer of the film within reach. Any carbon of its own can also become graphite, with no barrier, in a third such run, and in no other. In those three its own O, and its N except on a nitride, are crowded as its other fragments are. No other solid has a surface of its own, so the model can miss the growth of an oxide that ends a real window. The cycles ended sooner only where they repeated exactly, or were very slow to integrate. Any others are marked as still changing if their deposit varied by over 5% plus 0.005 atoms a nm² in the last 30, unless they swing. A swing's mean can depend on the time steps. Bare foreign adatoms that are under 1e-20 a site name no solid, unless the face also holds islands of them, or bare carbon chains.", "crowding": "A fragment's binding weakens as in DFT's layers of it, or of one with the same two or more atoms other than H, and steeply beyond the densest, which a small cell can make too sharp for a large ligand. Any other, and NH3, is raised by the layer's spreading pressure times its van der Waals footprint, and if it's volatile by at most its binding. Any attraction in DFT's layers is left out, unless single atoms gather into islands. A gas with a calculated vapour pressure counts as volatile above 1e-4 Pa, a sharp switch that can itself start or stop the growth. Only this cycle's own layers lend their curves, so another cycle on this face may crowd the same fragment differently. A molecule that may lie on top of the layer takes almost no room, so one that evaporates slowly can pile up past a layer. A metal complex's saddle is raised as its reactants are, and any other by the mean of its two sides. There are no hydrogen bonds between unlike species, so NH3 and H2O are hindered too much. In 5678 of our rev-vdW-DF2 calculations of a fragment or a saddle in a layer of another, made after this rule was chosen, the mean rise was 0.52 eV, and 0.80 eV by this rule, whose mean error was 0.50 eV (77% of the rises' mean size). 40% of those layers were of O, CO, Cl or F, and 75% on pure metals. A full layer can jam, since a step's products need their whole size in it, which can give a false lack of growth. Growth can be very sensitive to those sizes: making one residue 7% smaller cut one cycle's a hundredfold, and giving fragments that differ only in H their own sizes, in place of one, moved some onsets by over 200 K, in several functionals alike. The model also assumes that H crowds only H, that bare metal atoms crowd only each other, that a co-reactant's own O, N, halogen, Si, B, Al or Zn species crowd only each other (but for O beside a halide or oxide precursor), and that all the rest crowd each other. In DFT's layers those groups do crowd each other. The assumption stands in for a real layer's defects and for reactions on top of it, so the groups' amounts can add up to more than a real face holds. One further run has a single group. Where a layer was calculated in two cells, and its lone fragment binds more strongly in the wider one than in the narrower, that gain is left out, as is any smaller repulsion."}, "checks_against_measurements": ["This model missed our pass mark against published processes (70% of each outcome right, and temperatures within 50 K, better than guessing their median and 75% in order). So did an earlier version, whose cases guided its changes. It ran at its own doses, on flat faces, and is fitted to no case, but wasn't built blind to any. Growth counted, self-limited or not, at any temperature that the paper tried, unless one foreign solid stayed favoured. The figures are rev-vdW-DF2's. Its new cases are too few for a pass. Of 6 processes that grew the metal, it grew it in 3, but all of those are just old cases with one more dose. In 6 that grew an oxide or a nitride, it grew no metal, but nothing else either. For 7 precursors, its temperatures of decomposition were a mean 219 K from the published ones (42% of the absolute temperature; +162 K with its sign), or 120 K (23%; +40 K) if their carbon can become graphite, against 85 K for guessing their median. Many of the published ones are only upper bounds, and one is disputed. On the old cases, which are no test of the changes, it grew the metal in 19 of the 24 that did (RPBE in 4, and rev-vdW-DF2 in 2 if every adsorbate crowds every other), and wrongly in 3 of the 11 that didn't. It was off by 78 K (16%; +58 K) in 18 lowest reported temperatures of growth, against 47 K for guessing, and by 267 K (50%; +255 K) in 8 of decomposition, or 126 K (24%; +37 K) with graphite, against 86 K. Temperatures outside 50 to 650 °C count as those ends, and without graphite 9 of the 15 precursors didn't decompose below 650 °C. Most of the processes that grew the metal burn the ligands of Ru, Rh or Ir, and none confirms the model's growth from a chloride, or of a silicide or an aluminide.", "The model also missed our pass mark on published processes for Co, Cu, Ni, Pt, W and four nitrides, with no silicide or aluminide among them. They were listed beforehand, but the model was then changed after runs on closely related cycles, and a few weren't calculated. In rev-vdW-DF2 it grew the metal in 13 of 15 that did (7 if every adsorbate crowds every other, and 4 in RPBE), though two of those were only a Cu precursor's own decomposition. The count stayed at 13 until more of nitrogen's steps were added, which made it 14, but that came after these results had been seen, so the gain is no test. It grew the metal in just 2 of 12 more that had been set aside as poorer tests. It grew a conducting nitride in 2 of 10 that did, and only from 450 °C. Of 28 that gave an oxide, another nitride or nothing, it wrongly grew the conductor in 11 (4 with that crowding), and nothing in 14. With O₂ or O₃ as the only co-reactant, all 12 processes of Co, Cu, Ni and W really gave oxides, but it gave the metal in 7. It was off by a mean 122 K (23% of the absolute temperature; +89 K with its sign) in 11 lowest reported temperatures of growth, most of all on the nitrides, against 79 K for guessing their median. In 11 temperatures of decomposition, many only bounds and none on Cu or Ni, it was off by 264 K (51%; +264 K), or 135 K (26%; +84 K) with graphite, against 66 K. Those figures count as 650 °C the 2 that didn't grow below that, and the 7 that didn't decompose (1 with graphite).", "Against the tabulated enthalpies of 26 whole reactions of 12 precursors (halides, carbonyls and RuO₄), for each molecule of precursor, the mean absolute error was 1.57 eV (47% of the mean size) in rev-vdW-DF2, 1.59 (47%) in r²SCAN+rVV10, 1.94 (57%) in optB88-vdW and 1.76 (52%) in RPBE. Every one was too far uphill in every method, so the methods' spread doesn't show this error. VASP repeated three of them in all but RPBE, and was a further 0.05 to 0.36 eV uphill (2% to 13% of the error). In rev-vdW-DF2, 93 differences between them of over 0.3 eV (5.1 on average) were 15% off, and 95% had the right sign. So rev-vdW-DF2 missed our pass mark (0.5 eV and 15%). For 3 that burn two precursors' ligands, the mean absolute error was 5.53 eV (8.9% of the mean size) in rev-vdW-DF2, 4.46 (7.1%) in r²SCAN+rVV10, 5.67 (9.1%) in optB88-vdW and 4.88 (7.8%) in RPBE. So rev-vdW-DF2 missed our pass mark (the same).", "Against 15 barriers of small molecules on Ru, Rh, Ir and NiAl, derived from measurements (three are those of functionals that match molecular beams, one of them RPBE), the mean absolute error was 0.41 eV (46% of the mean size) in rev-vdW-DF2, 0.50 (55%) in r²SCAN+rVV10, 0.35 (39%) in optB88-vdW and 0.16 (18%) in RPBE. On average rev-vdW-DF2 put the 7 from the gas 0.56 eV (77%) too low, the 5 splittings on the surface 0.29 eV (31%) too low and the 3 recombinations 0.28 eV (22%) too high. In rev-vdW-DF2, 29 differences between them of over 0.2 eV (0.87 on average) were 58% off, and 86% had the right sign. So rev-vdW-DF2 missed our pass mark (0.2 eV and 25%, with differences under 50% off and 85% right in sign). RPBE met it. Trends between faces are barely tested. No measured case had a halogen, a precursor or a large ligand, or was on Mo or a silicide.", "Against 9 binding energies of H, O and small molecules on Ru, Rh and Ir, derived from measurements, the mean absolute error was 0.33 eV (29% of the mean size) in rev-vdW-DF2, 0.49 (43%) in r²SCAN+rVV10, 0.33 (29%) in optB88-vdW and 0.29 (25%) in RPBE. In rev-vdW-DF2, all of them were too strong. RPBE's error is mostly that of NH₃ and two alkanes, which it binds too weakly or not at all. In rev-vdW-DF2, 7 differences between them of over 0.2 eV (0.61 on average) were 25% off, and 100% had the right sign. So rev-vdW-DF2 missed our pass mark (0.2 eV and 25%, with differences under 50% off and 85% right in sign). Trends between faces are barely tested. No measured case had a halogen, a precursor or a large ligand, or was on Mo or a compound."], "this_network": {"fragments": 91, "steps": {"with a saddle": 161, "with no saddle on their lowest proposed path": 1, "with an estimated top": 2}, "layers": 13}, "how_steps_are_given": "Each functional's list is the reaction energy and the barrier (electronic, in eV), and log10 of the rate constant per second at 200, 300 and 400 °C. All are for the bare face, and count from reactants that lie apart, so crowding changes them. A rate is the constant times each reactant's coverage, and a landing's is for one site at its dose's pressure. The bonds and the prefactor are rev-vdW-DF2's, and the prefactor goes with the electronic barrier at 300 °C. The lists of fastest steps rank only scissions, chosen transfers and desorption, and not additions or most other reverse steps, which may be faster.", "cycle": {"simulation": "rev-vdW-DF2's at 50 °C", "outcome": "unlimited growth, with solid C favoured", "its last cycle's balance for each Cu atom, to two figures, without traces but with side reactions, which an endless supply of gas can make huge": "Cu(P(CH3)3)(acac)(g) + 0.24 H2(g) + 2 O2(g) → Cu(s) + 0.73 CH3C(O)CHCO(g) + 0.25 CH3C(O)CHO(g) + P(CH3)3(g) + 1.1 CO2(g) + 0.06 HCHO(g) + 0.11 CO(g) + 1.6 H2O(g)", "route": "One closed route along that cycle's net flows, for one unit of Cu. Others run beside it, so its net reaction needn't be the balance. On balance this route takes up no H2.", "net": {"reaction": "Cu(P(CH3)3)(acac)(g) + 7/4 O2(g) → Cu(s) + CH3C(O)CHCO(g) + P(CH3)3(g) + CO2(g) + 3/2 H2O(g)", "electronic energy, and free energy at 200, 300 and 400 °C with each gas at 1 bar, in eV": {"rev-vdW-DF2": [-5.85, -7.19, -7.46, -7.72], "r²SCAN+rVV10": [-5.68, -7.02, -7.28, -7.54], "optB88-vdW": [-5.79, -7.13, -7.39, -7.65], "RPBE": [-5.89, -7.24, -7.5, -7.76]}, "agreement": "The functionals agree on the sign at 300 °C, where they differ by up to 0.22 eV, or 3% of its mean size.", "by_other_methods": {"about": "Enthalpy at 298 K, partly from measurement. The gases and the solid's free atoms are in each method, in Gaussians, with rev-vdW-DF2's vibrations. The atoms condense by their elements' measured enthalpies of sublimation (CRC Handbook, 2000), and a compound forms from its elements in rev-vdW-DF2. It has no spin–orbit coupling, whose lowering of a heavy atom would put deposition further downhill. No rate or simulation uses it. Against the tabulated enthalpies of 12 reductions of gaseous halides and oxides by H₂, the mean absolute error was 0.46 eV (20% of the mean size) in ωB97M-V, 0.55 (23%) in ωB97M(2) and 0.35 (15%) in CCSD(T). So ωB97M-V missed our pass mark (0.5 eV and 15%). On the 26 reactions by which the slabs' methods were checked, the mean absolute error was 0.72 eV (21% of the mean size) in ωB97M-V, 0.85 (25%) in ωB97M(2) and 0.32 (9.4%) in CCSD(T). On the 3 that burn ligands, the mean absolute error was 1.68 eV (2.7% of the mean size) in ωB97M-V, 1.68 (2.7%) in ωB97M(2) and 0.32 (2.1%) in CCSD(T) (on the 1 that gave a value). No scored case had Rh or Ir.", "enthalpy_at_25_°C_eV": {"CCSD(T)": -6.04, "ωB97M-V": -6.18, "ωB97M(2)": -5.85}}}, "doses": [{"dose": "Cu(P(CH3)3)(acac)", "sum": "Cu(P(CH3)3)(acac)(g) + 7/2 O* → Cu(s) + CH3C(O)CHCO(g) + P(CH3)3(g) + CO2(g) + 3/2 H2O(g)", "steps": [{"step": "Cu(P(CH3)3)(acac)(g) → Cu(P(CH3)3)(acac)*", "rev-vdW-DF2": [-1.8, 0.0, 3.7, 3.7, 3.6], "r²SCAN+rVV10": [-2.34, 0.0, 3.7, 3.7, 3.6], "optB88-vdW": [-2.01, 0.0, 3.7, 3.7, 3.6], "RPBE": [0.26, 0.26, -4.7, -4.1, -3.6]}, {"step": "Cu(P(CH3)3)(acac)* + O* → Cu(CH3C(O)CHC(CH2)O)(P(CH3)3)* + OH*", "rev-vdW-DF2": [-0.23, 0.44, 8.8, 9.3, 9.7], "r²SCAN+rVV10": [-0.44, 0.42, 8.9, 9.5, 9.9], "optB88-vdW": [-0.15, 0.49, 8.2, 8.9, 9.4], "RPBE": [0.11, 0.65, 6.5, 7.4, 8.1], "bonds_at_the_saddle": "C–H 1.42 Å, H–O 1.20 Å", "log10_prefactor": 13.2}, {"step": "Cu(CH3C(O)CHC(CH2)O)(P(CH3)3)* → Cu(P(CH3)3)* + CH3C(O)CHC(CH2)O*", "rev-vdW-DF2": [0.44, 0.44, 8.2, 8.9, 9.4], "r²SCAN+rVV10": [0.4, 0.4, 8.4, 9.1, 9.5], "optB88-vdW": [0.5, 0.5, 7.6, 8.6, 9.2], "RPBE": [0.32, 0.44, 7.6, 8.4, 8.9], "bonds_at_the_saddle": "Cu–O 3.11 Å", "log10_prefactor": 12.8}, {"step": "Cu(P(CH3)3)* → Cu* + P(CH3)3*", "rev-vdW-DF2": [0.17, 0.7, 5.1, 6.4, 7.3], "r²SCAN+rVV10": [0.14, 0.63, 5.8, 6.9, 7.7], "optB88-vdW": [0.17, 0.71, 5.0, 6.3, 7.2], "RPBE": [0.54, 1.05, 1.4, 3.3, 4.6], "bonds_at_the_saddle": "Cu–P 2.43 Å", "log10_prefactor": 12.5}, {"step": "P(CH3)3* → P(CH3)3(g)", "rev-vdW-DF2": [1.46, 1.46, 1.7, 4.2, 6.0], "r²SCAN+rVV10": [1.77, 1.77, -1.5, 1.5, 3.7], "optB88-vdW": [1.51, 1.51, 1.2, 3.8, 5.6], "RPBE": [0.48, 0.48, 12.2, 12.8, 13.1], "log10_prefactor": 17.1}, {"step": "Cu* → Cu(s)", "reaction_energy_eV": {"rev-vdW-DF2": -0.81, "r²SCAN+rVV10": -0.97, "optB88-vdW": -0.76, "RPBE": -0.7}}, {"step": "CH3C(O)CHC(CH2)O* + O* → CH3C(O)CHC(O)CH2O*", "rev-vdW-DF2": [-0.1, 0.87, 4.0, 5.6, 6.8], "r²SCAN+rVV10": [0.1, 1.11, 1.3, 3.4, 4.9], "optB88-vdW": [-0.17, 0.77, 5.1, 6.5, 7.5], "RPBE": [-0.33, 0.7, 5.7, 7.1, 8.0], "bonds_at_the_saddle": "C–O 2.26 Å", "log10_prefactor": 13.2}, {"step": "CH3C(O)CHC(O)CH2O* + O* → CH3C(O)CHC(O)CHO* + OH*", "rev-vdW-DF2": [-0.19, 0.72, 6.6, 7.7, 8.5], "r²SCAN+rVV10": [-0.22, 0.89, 4.9, 6.3, 7.3], "optB88-vdW": [-0.09, 0.76, 6.2, 7.4, 8.2], "RPBE": [-0.04, 0.68, 7.0, 8.1, 8.8], "bonds_at_the_saddle": "C–H 1.30 Å, H–O 1.34 Å", "log10_prefactor": 14.1}, {"step": "CH3C(O)CHC(O)CHO* + O* → CH3C(O)CHC(O)CO* + OH*", "rev-vdW-DF2": [-0.1, 0.97, 5.5, 7.1, 8.2], "r²SCAN+rVV10": [0.04, 1.31, 1.8, 4.1, 5.7], "optB88-vdW": [-0.1, 0.91, 6.1, 7.6, 8.7], "RPBE": [-0.42, 0.42, 11.3, 11.9, 12.4], "bonds_at_the_saddle": "C–H 1.50 Å, H–O 1.12 Å", "log10_prefactor": 15.6}, {"step": "CH3C(O)CHC(O)CO* → CH3C(O)CHCO* + CO*", "rev-vdW-DF2": [-0.29, 0.59, 7.8, 8.8, 9.6], "r²SCAN+rVV10": [-0.35, 0.59, 7.7, 8.8, 9.5], "optB88-vdW": [-0.27, 0.6, 7.7, 8.7, 9.5], "RPBE": [-0.48, 0.55, 8.2, 9.2, 9.9], "bonds_at_the_saddle": "C–C 1.88 Å", "log10_prefactor": 14.0}, {"step": "CH3C(O)CHCO* → CH3C(O)CHCO(g)", "rev-vdW-DF2": [0.96, 0.96, 8.7, 10.3, 11.4], "r²SCAN+rVV10": [1.4, 1.4, 3.9, 6.4, 8.1], "optB88-vdW": [1.01, 1.01, 8.1, 9.9, 11.0], "RPBE": [-0.23, 0.0, 13.0, 13.1, 13.1], "log10_prefactor": 18.8}, {"step": "2 OH* → H2O* + O*", "times": "3/2", "rev-vdW-DF2": [0.55, 0.55, 8.4, 9.3, 9.9], "r²SCAN+rVV10": [0.78, 0.78, 5.9, 7.5, 8.5], "optB88-vdW": [0.56, 0.56, 8.3, 9.3, 9.8], "RPBE": [0.26, 0.34, 10.2, 10.7, 11.0], "bonds_at_the_saddle": "O–H 1.38 Å, H–O 1.11 Å", "log10_prefactor": 14.2}, {"step": "CO* + O* → CO2*", "rev-vdW-DF2": [-0.66, 0.68, 6.0, 7.2, 8.1], "r²SCAN+rVV10": [-0.32, 0.81, 4.6, 6.1, 7.1], "optB88-vdW": [-0.69, 0.65, 6.3, 7.5, 8.3], "RPBE": [-1.24, 0.62, 6.6, 7.7, 8.6], "bonds_at_the_saddle": "C–O 1.73 Å", "log10_prefactor": 13.2}, {"step": "CO2* → CO2(g)", "rev-vdW-DF2": [0.14, 0.14, 12.6, 12.7, 12.8], "r²SCAN+rVV10": [0.21, 0.21, 11.9, 12.1, 12.2], "optB88-vdW": [0.19, 0.19, 12.1, 12.3, 12.4], "RPBE": [-0.08, 0.0, 13.0, 13.1, 13.1], "log10_prefactor": 14.0}, {"step": "H2O* → H2O(g)", "times": "3/2", "rev-vdW-DF2": [0.31, 0.31, 11.7, 12.1, 12.3], "r²SCAN+rVV10": [0.44, 0.44, 10.2, 10.8, 11.3], "optB88-vdW": [0.32, 0.32, 11.5, 11.9, 12.2], "RPBE": [-0.04, 0.0, 13.0, 13.1, 13.1], "log10_prefactor": 14.8}]}, {"dose": "O2", "sum": "7/4 O2(g) → 7/2 O*", "steps": [{"step": "O2(g) → O2*", "times": "7/4", "rev-vdW-DF2": [-0.99, 0.0, 5.2, 5.1, 5.1], "r²SCAN+rVV10": [-1.16, 0.0, 5.2, 5.1, 5.1], "optB88-vdW": [-1.06, 0.0, 5.2, 5.1, 5.1], "RPBE": [-0.18, 0.0, 3.2, 3.0, 2.9]}, {"step": "O2* → 2 O*", "times": "7/4", "rev-vdW-DF2": [-2.51, 0.09, 12.3, 12.4, 12.5], "r²SCAN+rVV10": [-2.81, 0.12, 12.0, 12.2, 12.4], "optB88-vdW": [-2.51, 0.08, 12.4, 12.6, 12.6], "RPBE": [-2.35, 0.13, 11.9, 12.1, 12.3], "bonds_at_the_saddle": "O–O 1.74 Å", "log10_prefactor": 13.3}]}]}, "competing_reactions": {"fastest_steps_of_each_reactant_and_ligand": {"Cu(P(CH3)3)(acac)*": [{"step": "Cu(P(CH3)3)(acac)* → Cu(P(CH3)3)* + acac*", "rev-vdW-DF2": [0.33, 0.37, 9.1, 9.7, 10.2], "r²SCAN+rVV10": [0.28, 0.33, 9.5, 10.1, 10.5], "optB88-vdW": [0.36, 0.37, 9.0, 9.7, 10.2], "RPBE": [0.06, 0.37, 9.0, 9.7, 10.2], "bonds_at_the_saddle": "Cu–O 2.34 Å", "log10_prefactor": 13.0}, {"step": "Cu(P(CH3)3)(acac)* + O* → Cu(CH3C(O)CHC(CH2)O)(P(CH3)3)* + OH*", "values": "as above"}, {"step": "Cu(P(CH3)3)(acac)* → Cu(acac)* + P(CH3)3*", "rev-vdW-DF2": [-0.07, 0.37, 8.0, 8.7, 9.2], "r²SCAN+rVV10": [-0.1, 0.32, 8.6, 9.2, 9.6], "optB88-vdW": [0.0, 0.39, 7.8, 8.6, 9.1], "RPBE": [-0.36, 0.61, 5.4, 6.6, 7.4], "bonds_at_the_saddle": "Cu–P 2.53 Å", "log10_prefactor": 12.0}, {"step": "Cu(P(CH3)3)(acac)* → Cu(P(CH3)3)(acac)(g)", "rev-vdW-DF2": [1.8, 1.8, -0.5, 2.7, 4.9], "r²SCAN+rVV10": [2.34, 2.34, -6.2, -2.0, 1.0], "optB88-vdW": [2.01, 2.01, -2.7, 0.9, 3.4], "RPBE": [-0.26, 0.0, 13.0, 13.1, 13.1], "log10_prefactor": 18.6}], "O2*": [{"step": "O2* → 2 O*", "values": "as above"}, {"step": "O2* → O2(g)", "rev-vdW-DF2": [0.99, 0.99, 6.3, 8.0, 9.2], "r²SCAN+rVV10": [1.16, 1.16, 4.5, 6.6, 8.0], "optB88-vdW": [1.06, 1.06, 5.6, 7.4, 8.7], "RPBE": [0.18, 0.18, 13.0, 13.1, 13.1], "log10_prefactor": 16.8}], "H2*": [{"step": "H2* → H2(g)", "rev-vdW-DF2": [0.04, 0.04, 11.2, 11.1, 11.0], "r²SCAN+rVV10": [0.05, 0.05, 11.1, 11.1, 11.0], "optB88-vdW": [0.05, 0.05, 11.1, 11.0, 11.0], "RPBE": [-0.02, 0.0, 11.9, 11.6, 11.5], "log10_prefactor": 11.4}, {"step": "H2* → 2 H*", "rev-vdW-DF2": [-0.37, 0.55, 4.8, 5.6, 6.2], "r²SCAN+rVV10": [-0.67, 0.33, 7.1, 7.5, 7.7], "optB88-vdW": [-0.27, 0.67, 3.5, 4.6, 5.3], "RPBE": [-0.19, 0.75, 2.7, 3.9, 4.7], "bonds_at_the_saddle": "H–H 1.00 Å", "log10_prefactor": 10.4}], "acac*": [{"step": "acac* + O* → CH3C(O)CHC(CH2)O* + OH*", "rev-vdW-DF2": [-0.13, 0.46, 8.0, 8.6, 9.1], "r²SCAN+rVV10": [-0.33, 0.42, 8.5, 9.0, 9.4], "optB88-vdW": [-0.01, 0.51, 7.5, 8.2, 8.7], "RPBE": [0.37, 0.72, 5.2, 6.3, 7.1], "bonds_at_the_saddle": "C–H 1.44 Å, H–O 1.20 Å", "log10_prefactor": 12.7}, {"step": "acac* → CH3C(O)CHC(CH2)O* + H*", "rev-vdW-DF2": [0.44, 1.16, 1.4, 3.2, 4.5], "r²SCAN+rVV10": [0.18, 1.05, 2.5, 4.1, 5.3], "optB88-vdW": [0.57, 1.29, -0.1, 2.0, 3.5], "RPBE": [0.95, 1.57, -3.0, -0.4, 1.4], "bonds_at_the_saddle": "C–H 1.68 Å", "log10_prefactor": 13.4}, {"step": "acac* → CH3C(CH)O* + CH3CO*", "rev-vdW-DF2": [1.1, 1.28, -0.8, 1.4, 3.1], "r²SCAN+rVV10": [1.03, 1.26, -0.6, 1.6, 3.2], "optB88-vdW": [1.2, 1.38, -1.9, 0.6, 2.3], "RPBE": [1.09, 1.5, -3.2, -0.5, 1.4], "bonds_at_the_saddle": "C–C 2.19 Å", "log10_prefactor": 12.7}], "P(CH3)3*": [{"step": "P(CH3)3* → P(CH3)3(g)", "values": "as above"}, {"step": "P(CH3)3* → P(CH3)2* + CH3*", "rev-vdW-DF2": [0.85, 1.66, -4.4, -1.4, 0.7], "r²SCAN+rVV10": [0.63, 1.66, -4.4, -1.4, 0.8], "optB88-vdW": [0.95, 1.71, -4.9, -1.8, 0.4], "RPBE": [1.01, 1.84, -6.2, -2.9, -0.5], "bonds_at_the_saddle": "C–P 2.58 Å", "log10_prefactor": 13.3}]}, "the_precursor_alone": {"about": "One dose and purge of the precursor on the clean face at 400 °C, in rev-vdW-DF2's simulation.", "gases_given_off_less_taken_up_per_nm2": {"Cu(P(CH3)3)(acac)(g)": -88, "P(CH3)3(g)": 88, "Cu(acac)2(g)": 38, "CH2CO(g)": 6.7, "Hacac(g)": 5.1, "H2O(g)": 2.6, "CH3CCH(g)": 2.4}, "left_on_each_nm2": {"CH3C(C)O*": 2.9, "CH2CC*": 1.2, "O*": 1.1, "CH3CC*": 0.084, "CH3C(CH)O*": 0.054}, "one_of_its_routes": "Cu(P(CH3)3)(acac)(g) → 1/2 Cu(s) + 1/2 Cu(acac)2(g) + P(CH3)3(g)", "steps": [{"step": "Cu(P(CH3)3)(acac)(g) → Cu(P(CH3)3)(acac)*", "values": "as above"}, {"step": "Cu(P(CH3)3)(acac)* → Cu(acac)* + P(CH3)3*", "values": "as above"}, {"step": "Cu(acac)* → Cu* + acac*", "times": "1/2", "rev-vdW-DF2": [0.57, 0.67, 5.7, 7.0, 7.8], "r²SCAN+rVV10": [0.52, 0.65, 5.9, 7.1, 7.9], "optB88-vdW": [0.53, 0.62, 6.3, 7.4, 8.2], "RPBE": [0.96, 1.08, 1.3, 3.3, 4.7], "bonds_at_the_saddle": "Cu–O 2.54 Å", "log10_prefactor": 12.8}, {"step": "Cu(acac)* + acac* → Cu(acac)2*", "times": "1/2", "rev-vdW-DF2": [0.04, 0.14, 10.9, 11.1, 11.3], "r²SCAN+rVV10": [0.05, 0.14, 10.8, 11.1, 11.3], "optB88-vdW": [-0.02, 0.09, 11.4, 11.6, 11.7], "RPBE": [0.54, 0.54, 7.2, 8.2, 9.0], "bonds_at_the_saddle": "Cu–O 2.41 Å", "log10_prefactor": 12.4}, {"step": "Cu(acac)2* → Cu(acac)2(g)", "times": "1/2", "rev-vdW-DF2": [1.55, 1.55, 1.6, 4.4, 6.4], "r²SCAN+rVV10": [2.0, 2.0, -3.2, 0.4, 2.9], "optB88-vdW": [1.8, 1.8, -1.0, 2.2, 4.5], "RPBE": [-0.94, 0.0, 13.0, 13.1, 13.1], "log10_prefactor": 18.0}, {"step": "P(CH3)3* → P(CH3)3(g)", "values": "as above"}, {"step": "Cu* → Cu(s)", "times": "1/2", "values": "as above"}]}, "by_thermodynamics": {"about": "Each reactant's most favourable overall reaction by itself or with the film, whatever its rate, among the calculated solids and this network's gases, by rev-vdW-DF2's free energy at 300 °C.", "Cu(P(CH3)3)(acac)": {"reaction": "2 Cu(s) + Cu(P(CH3)3)(acac)(g) → Cu3P(s) + 3 C(s) + CO2(g) + 4 CH4(g)", "electronic energy, and free energy at 200, 300 and 400 °C with each gas at 1 bar, in eV": {"rev-vdW-DF2": [-2.34, -4.97, -5.47, -5.94], "r²SCAN+rVV10": [-2.42, -5.05, -5.55, -6.03], "optB88-vdW": [-2.23, -4.86, -5.36, -5.83], "RPBE": [-2.19, -4.82, -5.31, -5.79]}, "agreement": "The functionals agree on the sign at 300 °C, where they differ by up to 0.24 eV, or 4% of its mean size."}, "O2": {"reaction": "4 Cu(s) + O2(g) → 2 Cu2O(s)", "electronic energy, and free energy at 200, 300 and 400 °C with each gas at 1 bar, in eV": {"rev-vdW-DF2": [-2.82, -2.08, -1.93, -1.79], "r²SCAN+rVV10": [-2.95, -2.21, -2.06, -1.92], "optB88-vdW": [-3.21, -2.47, -2.33, -2.18], "RPBE": [-1.99, -1.24, -1.1, -0.95]}, "agreement": "The functionals agree on the sign at 300 °C, where they differ by up to 1.23 eV, or 66% of its mean size."}, "H2": "none"}, "decomposition_in_the_gas": {"method": "Single points in Gaussian bases in our DFT code, on PBE0-D3(BJ) structures, for the single steps that a search with the learned potential OrbMol-v2 found likeliest. Saddles have transition-state theory's rates, and bonds that break without one a ceiling, from rejoining at every collision. The rates are for 10 Pa of the vapour in 100 Pa of N2, and are forward ones alone, so less is lost where the products rejoin. Surfaces, chains and routes of several steps aren't counted, and can be far faster. Against 5 measured rates of silanes' and aluminium alkyls' eliminations at high pressure, the rates were off by a mean factor of 18.1 in ωB97M-V, 19.8 in PBE0-D3(BJ) and 86.0 in r²SCAN-D4. As free-energy barriers, in ωB97M-V, 8 differences between them of over 0.2 eV (0.68 on average) were 29% off, and 100% had the right sign. So ωB97M-V missed our pass mark (tenfold, with differences under 50% off and 85% right in sign). No transition metal's rate was checked, nor the slowing at low pressure. These rates aren't in the simulation.", "Cu(P(CH3)3)(acac)": {"fastest_at_400_°C": "Cu(P(CH3)3)(acac) → Cu(acac) + P(CH3)3", "log10 of a ceiling on the calculated channels' forward rate per second at 200, 300 and 400 °C": {"ωB97M-V": [-0.7, 2.6, 4.8], "PBE0-D3(BJ)": [-2.0, 1.4, 3.9], "r²SCAN-D4": [-4.5, -0.6, 2.1], "ωB97M(2)": [-3.0, 0.6, 3.1], "CCSD(T)": [-1.6, 1.8, 4.1]}}, "O2": {"fastest_at_400_°C": "O2 → 2 O", "log10 of a ceiling on the calculated channels' forward rate per second at 200, 300 and 400 °C": {"ωB97M-V": [-48.3, -38.7, -32.0], "PBE0-D3(BJ)": [-49.1, -39.4, -32.5], "r²SCAN-D4": [-51.4, -41.2, -34.1], "ωB97M(2)": [-47.9, -38.4, -31.7], "CCSD(T)": [-45.8, -36.6, -30.2]}}, "H2": {"fastest_at_400_°C": "H2 → 2 H", "log10 of a ceiling on the calculated channels' forward rate per second at 200, 300 and 400 °C": {"ωB97M-V": [-39.8, -31.6, -25.8], "PBE0-D3(BJ)": [-38.0, -30.1, -24.5], "r²SCAN-D4": [-39.4, -31.3, -25.6], "ωB97M(2)": [-39.8, -31.6, -25.8], "CCSD(T)": [-40.2, -31.9, -26.1]}}}}, "simulated_growth": {"about": "Simulated every 25 °C. Growth is the metal's atoms a nm² in the last cycle, and counts from 0.15. It's unlimited, as in chemical vapour deposition, if it's over 30 or if a dose of the precursor by itself still deposits over a quarter as much after 200 to 1,900 s of it, on the shared steps, which lack any traps or routes that this cycle's add. That deposit may then still be changing, by tenfold or more. What one reactant deposits otherwise is named at about that share, and etching is a net loss of the metal. Such rates assume an endless supply of gas. Self-limited growth needn't be saturated, since the cycle may clear the residues that stop a reactant by itself. A window is where growth is self-limited, the metal's share of the deposit is within 9 at.% of the film's, the precursor doesn't go on depositing with its residues, and no foreign solid is named. One is named only if it's favoured at the end of every dose (in unlimited growth, of the precursor's), among the elements and the incomplete set of compounds, nearly all binary, that were calculated. The face also has to hold over one atom a nm² of each of its foreign elements, even if only in whole ligands, so a solid may be favoured within a window too. Of several, the one that gains most for each of its atoms is named, though another may be more stable. All four functionals put every checked deposition from a halide, a carbonyl or RuO4 too far uphill, by about half of its enthalpy's mean size, so a lack of growth, or etching, may be false even where they agree.", "doubt": "The precursor's carbon has no sink in the model's main runs, so any that stays shuts the face, and limits the growth by assumption. A lack of deposition by the precursor alone, or a window's upper end, is therefore no sign that it's stable. In the other limit, if its carbon can also become graphite with no barrier, which may be too easy, the precursor alone first goes on depositing at 50 °C in rev-vdW-DF2. Only bare C atoms and chains become graphite, so any other fragments can jam the face, and delay that by over 100 K. Near or below the simulated amounts of O*, DFT's layers rebuild the face or react, so their saturation is unsure, and a real face may go on reacting.", "rev-vdW-DF2": {"outcomes": {"50 to 100 °C": "unlimited growth, with solid C favoured", "125 °C": "unlimited growth", "150 to 650 °C": "unlimited growth, with solid C favoured"}, "°C": [100, 150, 200, 250, 300, 350, 400], "Cu in a cycle": [150, 2500, 77000, 18000, 1300, 640, 2300], "Cu from the precursor alone, with no sink for its carbon": [19000, 2100, 0.0054, 0, 0.014, 0.017, 0], "Cu from the precursor alone, if its residues can form solids, and its carbon graphite, with no barrier": [19000, 2100, 0.0055, 0, 0.014, 0.017, 0], "still_changing_in_the_last_cycle": "550 to 575 °C", "C left in broken ligands by its first dose": [0.78, 3.4, 10, 17, 17, 14, 13]}, "r²SCAN+rVV10": {"outcomes": {"50 °C": "no growth of Cu, with solid CuO favoured", "75 to 100 °C": "unlimited growth, with solid C favoured", "125 °C": "unlimited growth", "150 to 650 °C": "unlimited growth, with solid C favoured"}, "°C": [100, 150, 200, 250, 300, 350, 400], "Cu in a cycle": [140, 620, 58000, 53000, 3300, 340, 270], "Cu from the precursor alone, with no sink for its carbon": [2600, 13000, 0, 0, 0, 0.0063, 0.011], "Cu from the precursor alone, if its residues can form solids, and its carbon graphite, with no barrier": [2600, 13000, 0, 0, 0, 0.01, 0.021], "C left in broken ligands by its first dose": [4.6, 7.6, 13, 12, 17, 17, 16], "at_50_°C_where_the_cycles_give_no_growth": {"left_on_each_nm2": {"O*": 7.6, "H*": 6.7, "CH3C(O)O*": 4.5, "CuO(acac)*": 0.45}, "most_limiting_step": "None was confirmed. Making Cu(P(CH3)3)(acac)* + O* → Cu(CH3C(O)CHC(CH2)O)(P(CH3)3)* + OH* ten times faster both ways raises the growth a few cycles later from 0.041 to 45, the most of 3 tried that pile up no residue, but that gain fades. Over the last 20 of 200 more cycles the mean growth is 0.0023 with that haste, and 0.0075 without. No other step was followed so long."}}, "optB88-vdW": {"outcomes": {"50 °C": "no growth of Cu, with solid CuO favoured", "75 to 125 °C": "unlimited growth, with solid C favoured", "150 °C": "unlimited growth", "175 to 650 °C": "unlimited growth, with solid C favoured"}, "°C": [100, 150, 200, 250, 300, 350, 400], "Cu in a cycle": [2100, 71000, 75000, 48000, 3900, 570, 690], "Cu from the precursor alone, with no sink for its carbon": [56000, 74000, 0.02, 0.01, 0.029, 0.029, 0], "the same if its residues can form solids": [56000, 74000, 0.025, 0.017, 0.029, 0.062, 0.11], "Cu from the precursor alone, if its residues can form solids, and its carbon graphite, with no barrier": [56000, 74000, 0.025, 0.017, 0.029, 0.062, 0.12], "still_changing_in_the_last_cycle": "75 and 600 °C", "earlier_cycles_that_did_grow_where_the_last_doesn't,_if_ten_or_more": {"50 °C": 51}, "C left in broken ligands by its first dose": [0.081, 0.45, 4.9, 16, 17, 15, 12], "at_50_°C_where_the_cycles_give_no_growth": {"left_on_each_nm2": {"O*": 8.9, "CH3C(O)O*": 5.8, "CuO(acac)*": 0.19}, "most_limiting_step": "Cu(P(CH3)3)(acac)* + O* → Cu(CH3C(O)CHC(CH2)O)(P(CH3)3)* + OH*, in the dose and purge of Cu(P(CH3)3)(acac). Its barrier on the bare face is 0.49 eV. Made ten times faster both ways, it raises the growth a few cycles later from 0.0096 to 0.12, the most of 30 tried that pile up no residue. Over the last 20 of 200 more cycles the mean growth is 0.21 with that haste, and 0.01 without."}}, "RPBE": {"outcomes": {"50 to 200 °C": "no growth of Cu, with solid Cu2O favoured", "225 to 650 °C": "no growth of Cu"}, "°C": [100, 150, 200, 250, 300, 350, 400], "Cu in a cycle": [0, 0, 0, 0, 0, 0, 0], "Cu from the precursor alone, with no sink for its carbon": [0, 0, 0, 0, 0, 0, 0], "Cu from the precursor alone, if its residues can form solids, and its carbon graphite, with no barrier": [0, 0, 0, 0, 0, 0, 0], "C left in broken ligands by its first dose": [0, 0, 0, 0, 0, 0, 0], "at_400_°C_where_the_cycles_give_no_growth": {"left_on_each_nm2": {}, "most_limiting_step": "Cu(P(CH3)3)(acac)* → Cu(P(CH3)3)* + acac*, in the dose and purge of Cu(P(CH3)3)(acac). Its barrier on the bare face is 0.37 eV. Made ten times faster both ways, it raises the growth a few cycles later from 5.7e-06 to 4.7e-05, the most of 33 tried that pile up no residue. Over the last 20 of 200 more cycles the mean growth is 4.7e-05 with that haste, and 5.7e-06 without."}}, "rev-vdW-DF2, if every adsorbate crowds every other": {"50 to 175 °C": "no growth of Cu, with solid CuO favoured", "200 °C": "no growth of Cu, with solid C favoured", "225 °C": "no growth of Cu, with solid CuO favoured", "250 to 275 °C": "unlimited growth, with solid C favoured", "300 to 350 °C": "no growth of Cu, with solid CuO favoured", "375 to 650 °C": "unlimited growth, with solid C favoured"}}, "one_simulated_cycle": {"about": "Cycle 100 of rev-vdW-DF2's simulation at 50 °C, on each nm². Only the largest amounts are given.", "doses": [{"dose": "Cu(P(CH3)3)(acac)", "gases_given_off_less_taken_up": {"H2O(g)": 1.2, "Cu(P(CH3)3)(acac)(g)": -0.95, "P(CH3)3(g)": 0.94, "CO2(g)": 0.93, "CH3C(O)CHCO(g)": 0.68, "CO(g)": 0.099, "Cu(acac)2(g)": 0.018}, "left_after_its_purge": {"O*": 5.5, "CH3C(O)O*": 5.5, "CH3C(CH)O*": 0.22, "P(CH3)3*": 0.08, "CuO(acac)*": 0.072}}, {"dose": "O2", "gases_given_off_less_taken_up": {"O2(g)": -1.8, "CH3C(O)CHO(g)": 0.22, "H2O(g)": 0.12, "CO2(g)": 0.037, "HCHO(g)": 0.037, "P(CH3)3(g)": 0.0054}, "left_after_its_purge": {"O*": 8.8, "CH3C(O)O*": 5.3, "CH2C(O)O*": 0.21, "P(CH3)3*": 0.075, "CuO(acac)*": 0.072}}, {"dose": "H2", "gases_given_off_less_taken_up": {"H2(g)": -0.23, "H2O(g)": 0.18, "CO2(g)": 0.019, "HCHO(g)": 0.019}, "left_after_its_purge": {"O*": 8.6, "CH3C(O)O*": 5.4, "CH2C(O)O*": 0.093, "CuO(acac)*": 0.072, "P(CH3)3*": 0.071}}]}, "simulated_window_up_to_400_°C": {"rev-vdW-DF2": "none", "r²SCAN+rVV10": "none", "optB88-vdW": "none", "RPBE": "none", "agreement": "No functional has one.", "rev-vdW-DF2, if every adsorbate crowds every other": "none"}}